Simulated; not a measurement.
{"subject": "A step of wet etching: the Si–Si bond of Si(SiH₃)₃–SiH₃, attacked in water by H₂O₂, as an oxidant, with 3 further water molecules", "context": "The cluster is a free molecule that stands for one site of silicon, with no lattice to hold it. The etchant is met in peroxide baths. Clusters and etchants are crossed systematically, so this needn't be a workable etch, and one step's rate isn't a film's etch rate.", "cluster_smiles": "[SiH3][Si:1]([SiH3])([SiH3])[SiH3:2]", "etchant_smiles": "[OH:3][OH:4]", "numbered_atoms": "1 is the centre, 2 leaves it, and 3 or an atom like it attacks, and parts from 4. Protons on N, O, S and halogens are free to move, so the names are of the starting forms.", "total_charge": 0, "method": {"search": "A learned potential (OrbMol-v2), with a correction for the solvent that we fitted to DFT, searched at random for the complexes, intermediates and saddles, with protons passing directly or by way of the other molecules. It kept only paths on which the named etchant breaks the named bond, though a water may bind the centre too, and which leave the cluster's other bonds whole. So an attack by another of the molecules, on another bond or on a capping group may be faster. Most of that search ran on a quicker network that we taught to copy the potential, which then refined the lowest. All structures are closed shells, so no path by way of radicals, or of the solid's own electrons and holes, was searched.", "structures_and_vibrations": "B3LYP-D4 in PySCF, in a C-PCM continuum of water with SMD's radii (but at least 2 Å for metals), then converged the lowest candidates, followed each saddle downhill to both its ends by relaxations in short steps, and gave the vibrations, by differences of its forces. Its basis is def2-SVP on H to F, and def2-TZVP on heavier atoms without the main groups' f functions, with diffuse functions on N, chalcogens and halogens. Every structure, vibration and energy here is from DFT or beyond. ", "energies": "Final energies are single points by PySCF, in the def2-TZVPD basis with density fitting, in SMD's continuum of water at 25 °C, with SMD18's radii for Br and I and at least 2 Å for each metal. Elements past Kr have def2's scalar-relativistic core potentials, and there is no other relativity, no spin–orbit coupling and no counterpoise correction. The second continuum is C-PCM, with 1.2 times the van der Waals radii (1.32 Å for H, and at least 2.4 Å for metals) and no surface tensions. The values in a vacuum are on the same structures. There most ions with two or more negative charges don't bind their last electrons, which only the basis holds in. CCSD(T) is a composite estimate of its basis limit in a vacuum, with ωB97M-V's solvation energy added: Hartree–Fock in quadruple zeta, MP2's correlation extrapolated from triple and quadruple zeta (both by PySCF), and Psi4's DLPNO-CCSD(T) less its local MP2 in triple zeta, with its normal cut-offs, but for a tight one on pairs and looser ones on triples. The bases are jun-cc-pV(n+d)Z for H, B to F and Al to Cl, cc-pwCVnZ for the d block, and aug-cc-pwCVnZ less its highest diffuse shell for the heavier p block, with core potentials from Cu on. The d block's outer cores and the heavier p block's d shells are correlated, and other cores are frozen. On 14 small reactions of ours, the local approximation was 0.014 eV (0.6% of their mean size) from canonical CCSD(T) on average, and at most 0.04 eV (3%), and bound every complex a little too weakly.", "charges_and_bond_orders": "Charges, Wiberg's bond orders (both in intrinsic atomic orbitals) and frontier levels are ωB97M-V's in SMD. Atoms are numbered by their lines in that point's own structure, and angles are in degrees.", "free_energies": "A free energy adds to each method's energy the zero-point and thermal terms of a rigid rotor and harmonic oscillator, with Grimme's free-rotor entropy for soft modes, at 1 mol/L. Each state is the lowest arrangement that was found for it, with no symmetry number or entropy of conformers, so values are for one bond. Changes of conformer and of hydrogen bonds, the moves of protons away from an intermediate's centre or within the reactants' and products' complexes, and a metal's uptake of water are all taken to be fast.", "barriers_and_rates": "The barrier is the largest rise in free energy along the path, from the separate reactants, their complex, or any intermediate that is reached before that rise's top. B3LYP-D4, with estimated thermal terms, judges which minima off the path are so reached. But where such a minimum seemed deep enough to raise the barrier, and its way in lay within about 30 kJ/mol of that top, ωB97M-V at 25 °C settles it for all methods. Every method's barrier is along the path that is lowest by ωB97M-V, which needn't be its own lowest. Rates are Eyring's, with no tunnelling or recrossing. The continuum is that of pure water at 25 °C at every temperature, which is a rough stand-in for a hot or concentrated bath, and its own entropy is counted in the energy. Bringing molecules together costs a gas's entropy here, so a barrier from the separate reactants probably grows too fast with temperature, by roughly 15 kJ/mol in 100 K, and these rates give no reliable activation energy."}, "known_errors": "These calculations missed their check against measurements, in every method. On 31 measured rates of molecules in water, ωB97M-V's barriers are 13 kJ/mol (17%) off on average, which is over a hundredfold in rate. It orders 49 of 53 clearly different pairs of molecules' rates rightly, but its differences are about as far off as the measured ones are large. Against 19 etch rates of Si, Ge and their compounds, each taken as one site's barrier, it's 27 kJ/mol (30%) off, and orders only 16 of 21 clear pairs rightly, so it doesn't predict selectivities. Its 22 activation energies are 30 kJ/mol (51%) too low on average. No molecule tested an oxidation, fluoride's attack on Si, or any bond of Si or Ge but Si–O, and nothing tested HfO₂, ZrO₂, a low-k film or any III–V compound but AlN. For Si–Si and Si–H bonds, ωB97M-V's barriers are 4 kJ/mol (5%) off on average against five etch rates of silicon, in baths with no oxidant. In our oxidations by peroxides, ωB97M-V is on average 14 kJ/mol (about 12% of the barrier) above CCSD(T) at 100 highest saddles whose O–O is over 1.7 Å, by up to 49, but on average level with it at 292 shorter ones. So a barrier with a long O–O is probably too high, and its choice between two mechanisms with unlike O–O lengths is unreliable. The products' complex is the lowest oxidised form that was found, which may lie further steps beyond the last saddle. In our own tests, three new searches in place of the one, with an earlier and less thorough way of following them up, moved 102 barriers by 4 kJ/mol (6%) on average, 13 of them by over 10, and by at most 26. Converging and vibrating the structures again in a triple-zeta basis on every atom moved 21 smaller cases' barriers by 1.2 kJ/mol (1.4%) on average, and by at most 4. The forces leave out the grid's response. Adding it, on a finer grid, moved 34 structures' free energies by 0.3 kJ/mol on average (0.4% of a typical barrier), and by at most 3.", "separate_reactants": {"about": "The zero of every level is the cluster alone at 1 mol/L, and the etchant together with its waters at 1 mol/L, each in the continuum.", "cluster": {"centre": "Si2", "centre's_charge": -0.2, "centre's_neighbours": [{"atoms": "Si2–Si5", "group": "SiH₃, which leaves", "length_ang": 2.345, "bond_order": 0.99, "charge": 0.43}, {"atoms": "Si2–Si1", "group": "SiH₃", "length_ang": 2.344, "bond_order": 0.99, "charge": 0.43, "angle_from_the_leaving_atom": 109}, {"atoms": "Si2–Si3", "group": "SiH₃", "length_ang": 2.345, "bond_order": 0.99, "charge": 0.43, "angle_from_the_leaving_atom": 109}, {"atoms": "Si2–Si4", "group": "SiH₃", "length_ang": 2.344, "bond_order": 0.99, "charge": 0.43, "angle_from_the_leaving_atom": 109}], "highest_filled_eV": -9.749, "lowest_empty_eV": 0.969}, "etchant_with_its_waters": {"molecules": "H₂O₂ + 3 H₂O", "highest_filled_eV": -10.452}}, "mechanism": "oxidation in several steps", "lowest_path_found": [{"point": "the reactants' complex", "molecules": "Si₅H₁₂ + H₂O₂ + 3 H₂O", "free_energy_at_25_C_kJ_per_mol": {"ωB97M-V": 30.0, "PBE0-D3(BJ)": 29.3, "r²SCAN-D4": 30.2, "LC-ωPBE-D3(BJ)": 29.9, "ωB97M-V in C-PCM": 37.7}, "energy_without_thermal_terms_by_ωB97M-V_kJ_per_mol": -20.7, "centre": "Si2", "centre's_charge": -0.2, "centre's_neighbours": [{"atoms": "Si2–Si5", "group": "SiH₃, which leaves", "length_ang": 2.347, "bond_order": 0.99, "charge": 0.42}, {"atoms": "Si2–Si1", "group": "SiH₃", "length_ang": 2.345, "bond_order": 0.99, "charge": 0.42, "angle_from_the_leaving_atom": 109}, {"atoms": "Si2–Si3", "group": "SiH₃", "length_ang": 2.346, "bond_order": 0.99, "charge": 0.42, "angle_from_the_leaving_atom": 112}, {"atoms": "Si2–Si4", "group": "SiH₃", "length_ang": 2.346, "bond_order": 0.99, "charge": 0.43, "angle_from_the_leaving_atom": 108}]}, {"point": "saddle 1", "what": "Between the two ends of its descents, Si5–O7 forms, H24 moves from O10 to O9 and H30 moves from O7 to O10.", "unstable_mode_per_cm": "352i", "that_mode_mostly_changes": ["O10–H24", "O9–H24"], "free_energy_at_25_C_kJ_per_mol": {"ωB97M-V": 103.4, "PBE0-D3(BJ)": 96.4, "r²SCAN-D4": 86.1, "LC-ωPBE-D3(BJ)": 104.6, "ωB97M-V in C-PCM": 111.5}, "energy_without_thermal_terms_by_ωB97M-V_kJ_per_mol": 49.3, "note": "By ωB97M-V, with the thermal terms, it lies under a neighbouring minimum, and so is no barrier from that side.", "centre": "Si2", "centre's_charge": -0.2, "centre's_neighbours": [{"atoms": "Si2–Si5", "group": "SiH₃(O), which leaves", "length_ang": 2.353, "bond_order": 0.94, "charge": 0.53}, {"atoms": "Si2–Si1", "group": "SiH₃", "length_ang": 2.342, "bond_order": 0.99, "charge": 0.41, "angle_from_the_leaving_atom": 119}, {"atoms": "Si2–Si3", "group": "SiH₃", "length_ang": 2.344, "bond_order": 0.99, "charge": 0.41, "angle_from_the_leaving_atom": 109}, {"atoms": "Si2–Si4", "group": "SiH₃", "length_ang": 2.343, "bond_order": 1.0, "charge": 0.41, "angle_from_the_leaving_atom": 107}], "other_changing_bonds": [{"atoms": "Si5–O7", "length_ang": 2.065, "bond_order": 0.27}, {"atoms": "O7–H30", "length_ang": 1.56, "bond_order": 0.18}, {"atoms": "O9–H24", "length_ang": 1.143, "bond_order": 0.49}, {"atoms": "O10–H24", "length_ang": 1.29, "bond_order": 0.35}, {"atoms": "O10–H30", "length_ang": 1.024, "bond_order": 0.67}], "other_imaginary_modes_counted_as_real_per_cm": ["20i"]}, {"point": "intermediate 1", "what": "an intermediate with the bond whole", "molecules": "Si₅H₁₃O₂⁻ + H₃O⁺ + 2 H₂O", "free_energy_at_25_C_kJ_per_mol": {"ωB97M-V": 104.0, "PBE0-D3(BJ)": 97.6, "r²SCAN-D4": 87.5, "LC-ωPBE-D3(BJ)": 105.8, "ωB97M-V in C-PCM": 112.3}, "energy_without_thermal_terms_by_ωB97M-V_kJ_per_mol": 47.7, "centre": "Si2", "centre's_charge": -0.2, "centre's_neighbours": [{"atoms": "Si2–Si5", "group": "SiH₃(O), which leaves", "length_ang": 2.353, "bond_order": 0.94, "charge": 0.53}, {"atoms": "Si2–Si1", "group": "SiH₃", "length_ang": 2.342, "bond_order": 0.99, "charge": 0.41, "angle_from_the_leaving_atom": 119}, {"atoms": "Si2–Si3", "group": "SiH₃", "length_ang": 2.345, "bond_order": 0.99, "charge": 0.4, "angle_from_the_leaving_atom": 109}, {"atoms": "Si2–Si4", "group": "SiH₃", "length_ang": 2.344, "bond_order": 0.99, "charge": 0.41, "angle_from_the_leaving_atom": 107}]}, {"point": "saddle 2", "what": "Between the two ends of its descents, Si2–O7 forms, Si2–Si5 breaks, O6–O7 breaks and H26 moves from O8 to O6.", "unstable_mode_per_cm": "483i", "that_mode_mostly_changes": ["O6–O7", "Si2–O7", "O6–H26"], "free_energy_at_25_C_kJ_per_mol": {"ωB97M-V": 128.5, "PBE0-D3(BJ)": 115.2, "r²SCAN-D4": 84.3, "LC-ωPBE-D3(BJ)": 148.1, "ωB97M-V in C-PCM": 140.7}, "energy_without_thermal_terms_by_ωB97M-V_kJ_per_mol": 70.2, "centre": "Si2", "centre's_charge": -0.2, "centre's_neighbours": [{"atoms": "Si2–Si5", "group": "SiH₃(O), which leaves", "length_ang": 2.463, "bond_order": 0.71, "charge": 0.66}, {"atoms": "Si2–Si1", "group": "SiH₃", "length_ang": 2.341, "bond_order": 0.98, "charge": 0.4, "angle_from_the_leaving_atom": 125}, {"atoms": "Si2–Si3", "group": "SiH₃", "length_ang": 2.342, "bond_order": 0.99, "charge": 0.4, "angle_from_the_leaving_atom": 107}, {"atoms": "Si2–Si4", "group": "SiH₃", "length_ang": 2.345, "bond_order": 0.98, "charge": 0.41, "angle_from_the_leaving_atom": 103}, {"atoms": "Si2–O7", "group": "O(O)(Si)", "length_ang": 2.573, "bond_order": 0.15, "charge": -0.56, "hydrogen_bonds_accepted": 1, "angle_from_the_leaving_atom": 42}], "other_changing_bonds": [{"atoms": "Si5–O7", "length_ang": 1.82, "bond_order": 0.44}, {"atoms": "O6–O7", "length_ang": 1.616, "bond_order": 0.81}, {"atoms": "O6–H26", "length_ang": 1.422, "bond_order": 0.24}, {"atoms": "O8–H26", "length_ang": 1.067, "bond_order": 0.59}]}, {"point": "the products' complex", "molecules": "Si₅H₁₂O + 4 H₂O", "free_energy_at_25_C_kJ_per_mol": {"ωB97M-V": -438.3, "PBE0-D3(BJ)": -413.7, "r²SCAN-D4": -426.2, "LC-ωPBE-D3(BJ)": -427.6, "ωB97M-V in C-PCM": -435.0}, "energy_without_thermal_terms_by_ωB97M-V_kJ_per_mol": -496.7, "centre": "Si2", "centre's_charge": 0.47, "centre's_neighbours": [{"atoms": "Si2–Si5", "group": "SiH₃(O), which leaves", "length_ang": 3.107, "bond_order": 0, "charge": 1.01}, {"atoms": "Si2–Si1", "group": "SiH₃", "length_ang": 2.357, "bond_order": 0.96, "charge": 0.37}, {"atoms": "Si2–Si3", "group": "SiH₃", "length_ang": 2.353, "bond_order": 0.96, "charge": 0.37}, {"atoms": "Si2–Si4", "group": "SiH₃", "length_ang": 2.351, "bond_order": 0.97, "charge": 0.39}, {"atoms": "Si2–O7", "group": "O(Si)", "length_ang": 1.68, "bond_order": 0.7, "charge": -0.99, "hydrogen_bonds_accepted": 1}]}], "barrier": {"at_25_C_kJ_per_mol": {"ωB97M-V": 128.5, "PBE0-D3(BJ)": 115.2, "r²SCAN-D4": 87.5, "LC-ωPBE-D3(BJ)": 148.1, "ωB97M-V in C-PCM": 140.7}, "range_over_the_methods_kJ_per_mol": 60.6, "that_range_as_percent_of_ωB97M-V's_barrier": 47, "by_ωB97M-V_it_runs": "from the separate reactants to saddle 2", "its_parts_by_ωB97M-V_kJ_per_mol": {"energy_in_a_vacuum": 62.2, "the_continuum": 8.0, "zero_point_energy": 0.7, "thermal_enthalpy": -3.9, "minus_T_times_entropy": 61.5}, "the_same_rise_by_the_structures'_B3LYP-D4_kJ_per_mol": 130.5}, "rates": [{"celsius": 25, "barrier_by_ωB97M-V_kJ_per_mol": 128.5, "log10_of_the_rate_per_second_with_1_mol_per_L_of_etchant": {"ωB97M-V": -9.7, "PBE0-D3(BJ)": -7.4, "r²SCAN-D4": -2.5, "LC-ωPBE-D3(BJ)": -13.2, "ωB97M-V in C-PCM": -11.9}, "log10_of_the_dilute_rate_constant_from_the_separate_reactants_by_ωB97M-V_L_per_mol_s": -9.7}, {"celsius": 80, "barrier_by_ωB97M-V_kJ_per_mol": 140.0, "log10_of_the_rate_per_second_with_1_mol_per_L_of_etchant": {"ωB97M-V": -7.8, "PBE0-D3(BJ)": -5.9, "r²SCAN-D4": -1.7, "LC-ωPBE-D3(BJ)": -10.7, "ωB97M-V in C-PCM": -9.6}}], "net_reaction": {"about": "That bond's reaction with the neutral reagent, between separate molecules in the continuum with no explicit water, each at 1 mol/L but for water, which is pure. The path's own products may differ from these, as by taking up water. Against eight measured equilibria, ωB97M-V's net reactions are 28 kJ/mol (109%) too favourable for the four in which HF replaces a borate's OH, and 6 (47%) off on average for the rest.", "smiles": "OO + [SiH3][Si]([SiH3])([SiH3])[SiH3] >> O + [SiH3]O[Si]([SiH3])([SiH3])[SiH3]", "free_energy_at_25_C_kJ_per_mol": {"ωB97M-V": -464.9, "PBE0-D3(BJ)": -438.6, "r²SCAN-D4": -451.6, "LC-ωPBE-D3(BJ)": -453.8, "CCSD(T)": -471.8, "ωB97M-V in C-PCM": -466.9}, "energy_without_thermal_terms_by_ωB97M-V_kJ_per_mol": -478.3}, "other_saddles_or_held_points": {"about": "These are the structures' own B3LYP-D4 energies, with no thermal terms, above the reactants' complex. None is on the paths above.", "list": [{"between": ["the reactants' complex", "the products' complex"], "is_a_saddle": true, "energy_kJ_per_mol": 88.0, "changing_bonds_ang": ["Si–Si 2.48", "Si–O 2.54", "O–O 1.65", "O–H 1.07", "O–H 1.06", "O–H 1.43", "O–H 1.45"]}, {"between": ["the reactants' complex", "an adduct"], "is_a_saddle": true, "energy_kJ_per_mol": 101.4, "changing_bonds_ang": ["Si–O 1.97", "O–H 1.59", "O–H 1.02", "O–H 1.28", "O–H 1.16"]}, {"between": ["the products' complex", "an adduct"], "is_a_saddle": true, "energy_kJ_per_mol": 110.7, "changing_bonds_ang": ["Si–Si 2.40", "Si–O 1.87", "Si–O 2.66", "O–O 1.56"]}]}, "starts_in_the_search": 7768, "series": ["Si–SiH₃, with H or SiH₃ on the centre, in which what changes is the number of SiH₃ groups on the centre", "Si–SiH₃, with OH or SiH₃ on the centre, in which what changes is the number of SiH₃ groups on the centre", "Si–SiH₃, with F or SiH₃ on the centre, in which what changes is the number of SiH₃ groups on the centre", "Si–SiH₃, with SiH₃ or OSiH₃ on the centre, in which what changes is the number of OSiH₃ groups on the centre", "Si(SiH₃)₃–SiH₃ with each etchant"], "structures_ang": {"the separate cluster": ["Si -1.645 -0.179 1.660", "Si 0.002 0.001 0.002", "Si -0.176 2.089 -1.051", "Si 2.125 -0.210 0.975", "Si -0.302 -1.699 -1.583", "H -1.563 -1.501 2.335", "H -2.999 -0.040 1.061", "H -1.471 0.885 2.684", "H 0.858 2.225 -2.111", "H 0.011 3.185 -0.065", "H -1.516 2.241 -1.677", "H 2.344 0.861 1.983", "H 2.256 -1.527 1.652", "H 3.184 -0.105 -0.063", "H -1.643 -1.584 -2.216", "H 0.732 -1.605 -2.648", "H -0.197 -3.035 -0.939"], "the reactants' complex": ["Si 2.145 1.665 0.683", "Si 0.557 0.388 1.842", "Si -1.493 1.526 1.911", "Si 1.299 0.073 4.046", "Si 0.374 -1.721 0.829", "O -2.642 -0.391 -1.089", "O -3.134 -0.990 -2.307", "O 0.938 -0.367 -3.085", "O -0.984 -2.388 -3.140", "O -0.985 1.417 -2.195", "H 3.416 0.906 0.538", "H 2.433 2.932 1.406", "H 1.642 2.003 -0.675", "H -1.382 2.691 2.829", "H -2.566 0.630 2.418", "H -1.882 2.025 0.569", "H 0.336 -0.768 4.807", "H 1.433 1.379 4.744", "H 2.622 -0.606 4.056", "H -0.880 -2.402 1.245", "H 0.397 -1.614 -0.649", "H 1.526 -2.562 1.252", "H -2.048 0.333 -1.433", "H -2.366 -1.557 -2.599", "H 1.628 -0.518 -2.418", "H 1.416 -0.160 -3.904", "H -0.718 -3.059 -2.492", "H -0.254 -1.727 -3.130", "H -0.583 2.011 -1.542", "H -0.244 0.852 -2.515"], "saddle 1": ["Si -1.169 2.553 -0.175", "Si -1.822 0.310 -0.011", "Si -4.033 0.275 0.769", "Si -1.910 -0.541 -2.192", "Si -0.519 -1.180 1.260", "O 1.145 1.240 1.610", "O 1.161 -0.030 0.916", "O 3.475 -1.239 1.378", "O 4.071 -0.925 -1.085", "O 2.054 0.366 -1.467", "H 0.170 2.721 -0.793", "H -1.186 3.242 1.142", "H -2.145 3.270 -1.048", "H -4.639 -1.074 0.605", "H -4.097 0.623 2.217", "H -4.893 1.247 0.039", "H -2.360 -1.961 -2.187", "H -0.566 -0.503 -2.834", "H -2.842 0.226 -3.064", "H -1.680 -2.156 1.527", "H 0.360 -2.149 0.537", "H -0.261 -0.821 2.690", "H 4.063 -1.781 -1.547", "H 3.126 -0.343 -1.357", "H 1.441 -0.022 -2.112", "H 4.013 -0.705 1.983", "H 2.588 -0.770 1.308", "H 3.942 -1.116 -0.078", "H 0.898 0.981 2.518", "H 1.614 0.261 -0.548"], "intermediate 1": ["Si -1.155 2.560 -0.214", "Si -1.823 0.322 -0.041", "Si -4.034 0.313 0.742", "Si -1.931 -0.539 -2.218", "Si -0.535 -1.173 1.241", "O 1.119 1.239 1.621", "O 1.146 -0.030 0.924", "O 3.441 -1.168 1.423", "O 4.090 -1.021 -0.972", "O 2.084 0.355 -1.504", "H 0.195 2.717 -0.812", "H -1.187 3.259 1.098", "H -2.113 3.275 -1.107", "H -4.653 -1.032 0.588", "H -4.094 0.673 2.186", "H -4.886 1.287 0.003", "H -2.385 -1.957 -2.200", "H -0.593 -0.507 -2.874", "H -2.871 0.226 -3.084", "H -1.702 -2.148 1.488", "H 0.351 -2.146 0.531", "H -0.303 -0.819 2.677", "H 3.903 -1.140 0.073", "H 3.267 -0.432 -1.303", "H 1.475 -0.036 -2.151", "H 3.294 -2.076 1.731", "H 2.520 -0.753 1.320", "H 4.904 -0.497 -1.080", "H 0.847 0.980 2.522", "H 1.631 0.267 -0.607"], "saddle 2": ["Si -1.359 1.600 -0.054", "Si 0.051 0.454 -1.530", "Si -1.259 -1.086 -2.710", "Si 0.809 2.039 -3.084", "Si 2.121 -0.706 -0.869", "O 1.980 -0.565 2.039", "O 1.211 -0.276 0.648", "O 0.426 0.657 3.551", "O -1.666 -0.718 3.422", "O -0.806 -2.098 1.296", "H -2.150 0.661 0.784", "H -0.573 2.473 0.861", "H -2.331 2.473 -0.772", "H -1.892 -2.052 -1.766", "H -0.437 -1.869 -3.673", "H -2.354 -0.431 -3.478", "H -0.328 2.708 -3.776", "H 1.609 3.100 -2.413", "H 1.668 1.415 -4.127", "H 3.329 0.123 -0.576", "H 2.375 -0.920 -2.371", "H 2.310 -2.138 -0.468", "H -2.438 -0.181 3.184", "H 0.271 1.536 3.159", "H -0.134 -1.456 0.964", "H 1.109 0.136 2.918", "H -0.488 0.128 3.517", "H -1.463 -1.268 2.612", "H 1.841 -1.524 2.149", "H -1.430 -2.215 0.563"], "the products' complex": ["Si 2.583 0.479 2.760", "Si 0.848 0.702 1.181", "Si -1.214 0.520 2.301", "Si 1.043 2.805 0.148", "Si 1.316 -2.124 -0.020", "O -2.336 1.152 -1.629", "O 0.976 -0.500 0.015", "O -1.035 -2.033 -3.132", "O 0.150 0.416 -2.591", "O -2.530 -1.490 -0.883", "H 3.914 0.494 2.097", "H 2.456 -0.784 3.534", "H 2.502 1.625 3.704", "H -2.349 0.934 1.435", "H -1.438 -0.881 2.747", "H -1.183 1.404 3.497", "H 1.191 3.821 1.224", "H 2.245 2.851 -0.726", "H -0.156 3.142 -0.660", "H 0.166 -2.895 0.506", "H 1.583 -2.491 -1.427", "H 2.511 -2.384 0.820", "H -0.525 -1.191 -3.041", "H -0.713 0.791 -2.292", "H -2.260 1.715 -0.844", "H -2.031 -1.818 -1.671", "H -0.373 -2.737 -3.066", "H 0.569 0.128 -1.759", "H -2.501 0.242 -1.278", "H -3.408 -1.894 -0.951"]}, "run_times": ["search by a learned potential (OrbMol-v2) plus a model of solvation (30 atoms): 802 s on 32 vCPUs (Intel Xeon).", "convergence of saddles, with the descents to their ends, by B3LYP-D4 in C-PCM water, in PySCF, 5 runs (30 atoms): 738 to 6,622 s each on 16 vCPUs (AMD EPYC, Intel Xeon).", "relaxation of the lowest candidates by B3LYP-D4 in C-PCM water, in PySCF, 3 runs (30 atoms): 437 to 589 s each on 16 vCPUs (AMD EPYC, Intel Xeon).", "vibrations by B3LYP-D4 in C-PCM water, in PySCF, 5 runs (30 atoms): 590 to 788 s each on 32 vCPUs (AMD EPYC, Intel Xeon).", "search by a learned potential (OrbMol-v2) plus a model of solvation, 3 runs (13 to 18 atoms): 20 to 273 s each on 16 vCPUs (AMD EPYC).", "relaxation of the lowest candidates by B3LYP-D4 in C-PCM water, in PySCF, 2 runs (17 to 18 atoms): 21 to 213 s each on 8 vCPUs (AMD EPYC).", "vibrations by B3LYP-D4 in C-PCM water, in PySCF, 2 runs (17 to 18 atoms): 272 to 277 s each on 16 vCPUs (AMD EPYC).", "relaxation of the lowest candidates by B3LYP-D4 in C-PCM water, in PySCF, 3 runs (3 to 13 atoms): 17 to 130 s each on 4 vCPUs (AMD EPYC).", "vibrations by B3LYP-D4 in C-PCM water, in PySCF, 3 runs (3 to 13 atoms): 7 to 184 s each on 4 vCPUs (AMD EPYC, Intel Xeon).", "search by a learned potential (OrbMol-v2) plus a model of solvation, 2 runs (3 to 4 atoms): 10 to 60 s each on 4 vCPUs (AMD EPYC).", "def2-TZVPD single points in PySCF, in four functionals in SMD water, and in ωB97M-V also in C-PCM and a vacuum, 10 runs (3 to 30 atoms): 18 to 1,487 s each on 4 vCPUs (AMD EPYC, Intel Xeon)."]}